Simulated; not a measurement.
{"formula": "LiNp2MoO8", "space_group": "Cmmm", "property": "relaxed structure and formation energy", "method": {"name": "r²SCAN", "program": "dft", "known_error": "On compounds of Pa to Cm in our tests, with or without rVV10, it missed over 50 measured formation enthalpies by 0.07 to 0.08 eV per atom and 147 volumes by 2.2% on average."}, "notes": ["A learned potential took the relaxation's first steps, and DFT finished it. No distortion of lower symmetry was looked for, except any that an order of spins or orbitals brings, so the crystal may be unstable against one.", "The values with spin–orbit coupling rest on a further run, with no atom moved and the spins started along c. All the others leave it out. With Pa to Cm we haven't tested the coupling's effect on the formation energy against measurement, and it can differ much between functionals and between programs.", "The hull is built from a list of measured and predicted phases of these elements, in the same method. Most of those were relaxed by a learned potential and then loosely by DFT, which in a few left the potential's cell as it was.", "In our tests the cohesive energies of 22 transition metals missed by 0.4 eV per atom on average, and a compound carries its elements' errors in proportion.", "In our tests the cohesive energies of Th to Cm missed by up to 1 eV per atom.", "A label such as O1 counts that element's sites, in the structure's order.", "The formation energy is relative to bcc Li, α-Np, bcc Mo and O₂ molecules.", "Our list of phases has no other structure of this formula, so none was compared.", "A partly filled 5f shell has several states in r²SCAN, and a calculation can end in one that is up to 0.1 eV per atom above the lowest, with another gap and another ranking of the magnetic orders.", "The moments on neptunium are the spins alone, without the orbital moment, which opposes the spin and is usually as large or larger. The real moments on neptunium, and their order, may be quite different, or they may vanish.", "Neptunium has no stable isotope, so this crystal is radioactive.", "Its gap is called direct or indirect in the zone of the magnetic cell, which is twice as large as the crystal's primitive cell and folds its bands. r²SCAN puts the filled 5f levels of neptunium too high and the empty ones too low, so the real gap may be much wider than r²SCAN's, as it was by 1.5 to 2 eV in our tests of three dioxides.", "Its two gaps alone don't show whether spin–orbit coupling has inverted the bands.", "r²SCAN can choose the wrong magnetic order, or give one to a crystal that really has none."], "values": {"formation_energy_eV_per_atom": -2.754, "energy_above_hull_meV_per_atom": 159, "cohesive_energy_eV_per_atom": 5.98, "band_gap_eV": 0.22, "gap_is_direct": false, "least_direct_gap_eV": 0.3, "density_g_per_cm3": 7.32, "volume_Å3_per_atom": 13.34, "magnetic_order": "antiferromagnetic", "kind_of_order_is_decided_in_this_method": null, "net_moment_μB_per_formula_unit": 0.0, "formation_energy_with_spin_orbit_eV_per_atom": -2.77, "band_gap_with_spin_orbit_eV": 0.14, "dimensions_of_bonding": 3, "is_polar": false, "nearest_neighbours_Å": {"Mo–O": 1.89, "Li–O": 2.06, "Np–O": 2.13}, "neighbours": {"Li": "6 O (2 at 2.06 and 4 at 2.43 Å, the nearest two 180° apart)", "Np": "6 O (2 at 2.13, 2 at 2.21 and 2 at 2.22 Å) [NpO₆ octahedron, angles 75 to 105°]", "Mo": "6 O (4 at 1.89 and 2 at 1.97 Å) [MoO₆ octahedron, angles 86 to 94°]", "O1": "1 Li at 2.06 Å and 2 Np at 2.13 Å", "O2": "1 Mo at 1.97 Å and 2 Np at 2.22 Å", "O3": "1 Mo at 1.89 Å, 1 Np at 2.21 Å and 1 Li at 2.43 Å"}, "shortest_distances_of_other_pairs_Å": {"Np–Np": 3.38, "Li–Mo": 3.44, "Li–Np": 3.75, "Np–Mo": 3.77}, "lowest_mixture_of_other_formulas": [{"formula": "Li2NpMo2O10", "space_group": "P-1", "share_of_atoms": 0.625, "formation_energy_eV_per_atom": -2.448, "structure_is_by_analogy": true}, {"formula": "NpO2", "space_group": "Fm-3m", "share_of_atoms": 0.375, "formation_energy_eV_per_atom": -3.689, "structure_is_from": "the Materials Project"}], "energy_above_that_mixture_meV_per_atom": 159}, "structure": {"cell": {"a": 6.954, "b": 6.692, "c": 6.878}, "sites": [["Li", "2a", 0, 0, 0], ["Np", "4l", 0, 0.5, 0.2459], ["Mo", "2d", 0, 0, 0.5], ["O", "4i", 0, 0.3074, 0], ["O", "4j", 0, 0.2949, 0.5], ["O", "8o", 0.1859, 0, 0.2988]], "relaxed_in": "r²SCAN", "before_relaxation": {"source": "a calculated one from the Alexandria database", "space_group": "Cmmm", "cell": {"a": 6.681, "b": 6.885, "c": 6.908}, "sites": [["Li", "2a", 0, 0, 0], ["Np", "4l", 0, 0.5, 0.2467], ["Mo", "2d", 0, 0, 0.5], ["O", "4i", 0, 0.3167, 0], ["O", "4j", 0, 0.3081, 0.5], ["O", "8o", 0.2057, 0, 0.2598]]}}, "notes_on_the_results": {"notes": ["Through its 6 O, Li shares edges with 2 Mo, and corners with 8 Np. Through its 6 O, Np shares edges with 2 Np, and corners with 4 Li and 4 Mo. Through its 6 O, Mo shares edges with 2 Li, and corners with 8 Np.", "A run with spin–orbit coupling can settle in several states, so it was started both afresh and from the saved density of a run without the coupling. The start from the density gives the values with the coupling, since it ended 110 meV per Np atom below the fresh start, which had a gap of 0.08 eV. These starts can't rule out a still lower state. Each run that read the density was on the DFT code, and its time includes a repeat of the run that saved it.", "The runs that ranked the magnetic orders may have filled the f orbitals differently. Another order may be as low or lower, so the one that is given isn't established."]}, "run_times": {"relaxation_and_ground_state": ["The learned potential PET-OMat, first guess at the structure, which DFT may not use (12 atoms): 10 s on 4 vCPUs (Intel Xeon).", "r²SCAN single point, 14 runs: from 20 s (12 atoms, 108 k-points, light settings) to 87 s (24 atoms, 54 k-points, spin-polarised, light settings) on 4 vCPUs (Intel Xeon), summing to 11 min.", "r²SCAN single point, 30 runs (spin-polarised): from 9 s (24 atoms, 72 k-points, light settings) to 6.2 min (24 atoms, 90 k-points, light settings) on 16 vCPUs, summing to 36 min.", "r²SCAN relaxation, 5 runs (spin-polarised): from 96 s (12 atoms, 256 k-points, 7 steps) to 4.0 min (24 atoms, 128 k-points, 2 steps) on 16 vCPUs (Intel Xeon), summing to 13 min.", "r²SCAN relaxation (24 atoms, 54 k-points, spin-polarised, 18 steps): 16 min on 32 vCPUs (Intel Xeon).", "r²SCAN relaxation, with its SCF unconverged (24 atoms, 54 k-points, spin-polarised): 94 s on 16 vCPUs (Intel Xeon).", "r²SCAN single point with band energies, 3 runs (24 atoms, spin-polarised): from 70 s (45 k-points, bands at 15 k-points) to 7.9 min (128 k-points, bands at 29 k-points) on 16 vCPUs (Intel Xeon), summing to 16 min.", "r²SCAN+SOC single point with band energies, 4 runs (24 atoms, 45 k-points): from 10 min to 22 min (both of those: bands at 15 k-points) on 16 vCPUs, summing to 67 min.", "Together these used 45 vCPU-hours."]}}